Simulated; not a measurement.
{"formula": "Mg4Rh", "space_group": "I4/m", "property": "relaxed structure and formation energy", "method": {"name": "r²SCAN", "program": "dft", "known_error": "On alloys and other crystals with few anions or none in our tests, it missed measured formation enthalpies by 0.05 eV per atom and volumes by 1.5% on average. Its competing phases and elements may have used one too. Put on one zero, their energies agreed within 0.13 meV per atom in nine of ten, but about one magnetic run in fifty ended in another state."}, "notes": ["A learned potential took the relaxation's first steps, and DFT finished it. No distortion of lower symmetry was looked for, except any that an order of spins or orbitals brings, so the crystal may be unstable against one.", "The hull is built from a list of measured and predicted phases of these elements, in the same method. Most of those were relaxed by a learned potential and then loosely by DFT, which in a few left the potential's cell as it was.", "In our tests the cohesive energies of 22 transition metals missed by 0.4 eV per atom on average, and a compound carries its elements' errors in proportion.", "The states at the Fermi level are averaged over about 0.1 eV.", "The formation energy is relative to hcp Mg and fcc Rh.", "Our list of phases has no other structure of this formula, so none was compared."], "structure": {"cell": {"a": 7.704, "c": 3.191}, "sites": [["Mg", "8h", 0.2319, 0.4215, 0], ["Rh", "2a", 0, 0, 0]], "relaxed_in": "r²SCAN", "before_relaxation": {"source": "a calculated one from the Alexandria database", "space_group": "I4/m", "cell": {"a": 7.695, "c": 3.238}, "sites": [["Mg", "8h", 0.2301, 0.4205, 0], ["Rh", "2a", 0, 0, 0]]}}, "values": {"formation_energy_eV_per_atom": -0.283, "energy_above_hull_meV_per_atom": 9, "cohesive_energy_eV_per_atom": 2.74, "band_gap_eV": 0.0, "states_at_fermi_level_per_eV_per_atom": 0.32, "unenhanced_sommerfeld_coefficient_mJ_per_K2_per_mol_of_atoms": 0.75, "density_g_per_cm3": 3.51, "volume_Å3_per_atom": 18.94, "magnetic_order": "none", "dimensions_of_bonding": 3, "is_polar": false, "nearest_neighbours_Å": {"Mg–Rh": 2.68}, "neighbours": {"Mg": "2 Rh at 2.68 Å (73° apart) and 10 Mg at 3.04 to 3.19 Å [distorted anticuboctahedron]", "Rh": "8 Mg at 2.68 Å [cube]"}, "shortest_distances_of_other_pairs_Å": {"Rh–Rh": 3.19}, "lowest_mixture_of_other_formulas": [{"formula": "Mg44Rh7", "space_group": "F-43m", "share_of_atoms": 0.68, "formation_energy_eV_per_atom": -0.228, "structure_is_from": "the Materials Project"}, {"formula": "Mg2Rh", "space_group": "I4/mmm", "share_of_atoms": 0.32, "formation_energy_eV_per_atom": -0.429, "structure_is_from": "the Materials Project"}], "energy_above_that_mixture_meV_per_atom": 9}, "notes_on_the_results": {"notes": ["The relaxed crystal is itself among the listed phases, one from Alexandria.", "No lower state came from starting with parallel or opposed spins."]}, "run_times": {"relaxation_and_ground_state": ["The learned potential PET-MAD, first guess at the structure, which DFT may not use (5 atoms): 11 s on 4 vCPUs (AMD EPYC).", "r²SCAN single point, 7 runs: from 6 s (5 atoms, 375 k-points, light settings) to 11 s (10 atoms, 192 k-points, spin-polarised, light settings) on 4 vCPUs (AMD EPYC), summing to 59 s.", "r²SCAN single point, 2 runs (10 atoms, 192 k-points, spin-polarised, light settings): 7 to 11 s each on 16 vCPUs (AMD EPYC).", "r²SCAN relaxation (5 atoms, 375 k-points, 6 steps): 10 s on 4 vCPUs (AMD EPYC).", "r²SCAN single point with band energies (5 atoms, 648 k-points, bands at 317 k-points): 16 s on 4 vCPUs (AMD EPYC).", "Together these used 11 vCPU-minutes."]}}